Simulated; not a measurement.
{"series": "Ions by the loss of X from Ti(SiH3)X3, in the gas", "what_changes": "the ligand X", "about": "These values are gathered from the members' own records, and the series may have further members that aren't given here. A pair of members is compared in the methods that have both. The methods disagree on it if two put it in opposite orders, each by more than any stated margin, and it's otherwise too close to tell if one is within that margin. Signs are counted likewise. A percentage is null where the mean size is within the margin. Agreement between methods doesn't show that they're right.", "quantities": [{"quantity": "the threshold at 0 K of dissociative attachment, with the electron on what is lost, in eV", "methods_and_checks": ["A threshold is the least energy that an electron has to bring for the parts at rest, with no barrier or resonance calculated, and a negative one means that the step gives out energy. Single points in PySCF, in a triple-zeta basis with diffuse functions (quadruple zeta for CCSD(T)), on ωB97X-D3(BJ) structures, with a shared spin–orbit shift and, unless the value is vertical, zero-point energy. A member may never have been made. Each ion has the lowest form that any start reached. Other isomers weren't searched for, and may lie lower. Thresholds of attachment aren't checked against measurements."], "members": [{"member": "e⁻ + Ti(SiH3)Cl3 → Ti(SiH3)Cl2 + Cl⁻ (X = Cl)", "note": "ωB97M-V is 0.36 eV from CCSD(T) for this value, so the main value is unsure.", "ωB97M-V": 0.56, "PBE0-D3(BJ)": 0.71, "r²SCAN-D4": 0.97, "B2GP-PLYP-D3(BJ)": 0.94, "CCSD(T)": 0.92}, {"member": "e⁻ + Ti(SiH3)(NMe2)3 → Ti(SiH3)(NMe2)2 + NMe2⁻ (X = NMe2, dimethylamido)", "ωB97M-V": 3.0, "PBE0-D3(BJ)": 3.06, "r²SCAN-D4": 3.16, "B2GP-PLYP-D3(BJ)": 3.42}, {"member": "e⁻ + Ti(SiH3)(OMe)3 → Ti(SiH3)(OMe)2 + OCH3⁻ (X = OMe, methoxo)", "ωB97M-V": 2.73, "PBE0-D3(BJ)": 2.82, "r²SCAN-D4": 3.05, "B2GP-PLYP-D3(BJ)": 3.05}], "agreement": {"margin": 0.05, "all methods": {"on_each_member's_sign": {"agree": 3, "disagree": 0}, "on_each_pair's_order": {"agree": 3, "disagree": 0}}, "PBE0-D3(BJ) against ωB97M-V": {"on_each_member's_sign": {"agree": 3, "disagree": 0}, "on_each_pair's_order": {"agree": 3, "disagree": 0}, "mean_difference": 0.1, "mean_absolute_difference_as_percent_of_the_mean_size": 4.8, "mean_absolute_difference_in_changes_between_members_as_percent_of_their_mean_size": 3.7}, "r²SCAN-D4 against ωB97M-V": {"on_each_member's_sign": {"agree": 3, "disagree": 0}, "on_each_pair's_order": {"agree": 3, "disagree": 0}, "mean_difference": 0.297, "mean_absolute_difference_as_percent_of_the_mean_size": 14.1, "mean_absolute_difference_in_changes_between_members_as_percent_of_their_mean_size": 10.2}, "B2GP-PLYP-D3(BJ) against ωB97M-V": {"on_each_member's_sign": {"agree": 3, "disagree": 0}, "on_each_pair's_order": {"agree": 3, "disagree": 0}, "mean_difference": 0.373, "mean_absolute_difference_as_percent_of_the_mean_size": 17.8, "mean_absolute_difference_in_changes_between_members_as_percent_of_their_mean_size": 4.1}}}, {"quantity": "the threshold at 0 K of dissociative ionisation, in eV", "methods_and_checks": ["A threshold is the least energy that an electron has to bring for the parts at rest, with no barrier or resonance calculated, and a negative one means that the step gives out energy. Single points in PySCF, in a triple-zeta basis with diffuse functions (quadruple zeta for CCSD(T)), on ωB97X-D3(BJ) structures, with a shared spin–orbit shift and, unless the value is vertical, zero-point energy. A member may never have been made. Each ion has the lowest form that any start reached. Other isomers weren't searched for, and may lie lower. The check that follows covers only the members that are marked as within it. On 16 measured thresholds of dissociative ionisation (of halomethanes, three hydrides and three carbonyls), ωB97M-V is off by a mean of 0.25 eV (2.1%), which passes the limit of 3% that was set beforehand, as do its trends."], "members": [{"member": "e⁻ + Ti(SiH3)Cl3 → Ti(SiH3)Cl2⁺ (rearranged) + Cl + 2 e⁻ (X = Cl)", "note": "Ti(SiH3)Cl2⁺ has 1 new Ti–H contact at a bonding distance (2.02 Å) and 1 new Si–Cl contact at a bonding distance (2.10 Å). So this value isn't comparable with an intact ion's. ωB97M-V is 0.62 eV from CCSD(T) for this value, so the main value is unsure. CCSD(T) is unsure, since its triples move it by 0.83 eV for this value.", "ωB97M-V": 11.71, "PBE0-D3(BJ)": 11.94, "r²SCAN-D4": 12.42, "B2GP-PLYP-D3(BJ)": 12.18, "CCSD(T)": 12.33}, {"member": "e⁻ + Ti(SiH3)(NMe2)3 → Ti(SiH3)(NMe2)2⁺ (rearranged) + NMe2 + 2 e⁻ (X = NMe2, dimethylamido)", "note": "Ti(SiH3)(NMe2)2⁺ has 1 new Si–N contact at a bonding distance (1.80 Å). So this value isn't comparable with an intact ion's. The methods disagree on the spin of Ti(SiH3)(NMe2)2⁺: the singlet is lower in r²SCAN-D4 and B2GP-PLYP-D3(BJ), by up to 0.03 eV. The relaxed Ti(SiH3)(NMe2)2⁺ is taken as the triplet in every method.", "ωB97M-V": 9.45, "PBE0-D3(BJ)": 9.56, "r²SCAN-D4": 9.77, "B2GP-PLYP-D3(BJ)": 9.96}, {"member": "e⁻ + Ti(SiH3)(OMe)3 → Ti(SiH3)(OMe)2⁺ (rearranged) + OCH3 + 2 e⁻ (X = OMe, methoxo)", "note": "Ti(SiH3)(OMe)2⁺ has 1 new Ti–H contact at a bonding distance (2.18 Å) and 1 new Si–O contact at a bonding distance (1.68 Å). So this value isn't comparable with an intact ion's. The methods disagree on the spin of Ti(SiH3)(OMe)2⁺: the singlet is lower in r²SCAN-D4 and B2GP-PLYP-D3(BJ), by up to 0.29 eV. The relaxed Ti(SiH3)(OMe)2⁺ is taken as the triplet in every method.", "ωB97M-V": 10.82, "PBE0-D3(BJ)": 10.95, "r²SCAN-D4": 11.25, "B2GP-PLYP-D3(BJ)": 11.2}], "agreement": {"margin": 0.05, "all methods": {"on_each_member's_sign": {"agree": 3, "disagree": 0}, "on_each_pair's_order": {"agree": 3, "disagree": 0}}, "PBE0-D3(BJ) against ωB97M-V": {"on_each_member's_sign": {"agree": 3, "disagree": 0}, "on_each_pair's_order": {"agree": 3, "disagree": 0}, "mean_difference": 0.157, "mean_absolute_difference_as_percent_of_the_mean_size": 1.5, "mean_absolute_difference_in_changes_between_members_as_percent_of_their_mean_size": 5.3}, "r²SCAN-D4 against ωB97M-V": {"on_each_member's_sign": {"agree": 3, "disagree": 0}, "on_each_pair's_order": {"agree": 3, "disagree": 0}, "mean_difference": 0.487, "mean_absolute_difference_as_percent_of_the_mean_size": 4.6, "mean_absolute_difference_in_changes_between_members_as_percent_of_their_mean_size": 17.3}, "B2GP-PLYP-D3(BJ) against ωB97M-V": {"on_each_member's_sign": {"agree": 3, "disagree": 0}, "on_each_pair's_order": {"agree": 3, "disagree": 0}, "mean_difference": 0.453, "mean_absolute_difference_as_percent_of_the_mean_size": 4.3, "mean_absolute_difference_in_changes_between_members_as_percent_of_their_mean_size": 5.8}}}, {"quantity": "the threshold at 0 K of dissociative attachment, with the electron on what remains, in eV", "methods_and_checks": ["A threshold is the least energy that an electron has to bring for the parts at rest, with no barrier or resonance calculated, and a negative one means that the step gives out energy. Single points in PySCF, in a triple-zeta basis with diffuse functions (quadruple zeta for CCSD(T)), on ωB97X-D3(BJ) structures, with a shared spin–orbit shift and, unless the value is vertical, zero-point energy. A member may never have been made. Each ion has the lowest form that any start reached. Other isomers weren't searched for, and may lie lower. Thresholds of attachment aren't checked against measurements."], "members": [{"member": "e⁻ + Ti(SiH3)Cl3 → Ti(SiH3)Cl2⁻ + Cl (X = Cl)", "note": "ωB97M-V is 0.48 eV from CCSD(T) for this value, so the main value is unsure. CCSD(T) is unsure, since its triples move it by 0.75 eV for this value.", "ωB97M-V": 1.8, "PBE0-D3(BJ)": 1.98, "r²SCAN-D4": 2.41, "B2GP-PLYP-D3(BJ)": 2.3, "CCSD(T)": 2.27}, {"member": "e⁻ + Ti(SiH3)(NMe2)3 → Ti(SiH3)(NMe2)2⁻ + NMe2 (X = NMe2, dimethylamido)", "ωB97M-V": 2.58, "PBE0-D3(BJ)": 2.62, "r²SCAN-D4": 2.77, "B2GP-PLYP-D3(BJ)": 3.21}, {"member": "e⁻ + Ti(SiH3)(OMe)3 → Ti(SiH3)(OMe)2⁻ + OCH3 (X = OMe, methoxo)", "ωB97M-V": 3.26, "PBE0-D3(BJ)": 3.28, "r²SCAN-D4": 3.58, "B2GP-PLYP-D3(BJ)": 3.82}], "agreement": {"margin": 0.05, "all methods": {"on_each_member's_sign": {"agree": 3, "disagree": 0}, "on_each_pair's_order": {"agree": 3, "disagree": 0}}, "PBE0-D3(BJ) against ωB97M-V": {"on_each_member's_sign": {"agree": 3, "disagree": 0}, "on_each_pair's_order": {"agree": 3, "disagree": 0}, "mean_difference": 0.08, "mean_absolute_difference_as_percent_of_the_mean_size": 3.1, "mean_absolute_difference_in_changes_between_members_as_percent_of_their_mean_size": 11.0}, "r²SCAN-D4 against ωB97M-V": {"on_each_member's_sign": {"agree": 3, "disagree": 0}, "on_each_pair's_order": {"agree": 3, "disagree": 0}, "mean_difference": 0.373, "mean_absolute_difference_as_percent_of_the_mean_size": 14.7, "mean_absolute_difference_in_changes_between_members_as_percent_of_their_mean_size": 28.8}, "B2GP-PLYP-D3(BJ) against ωB97M-V": {"on_each_member's_sign": {"agree": 3, "disagree": 0}, "on_each_pair's_order": {"agree": 3, "disagree": 0}, "mean_difference": 0.563, "mean_absolute_difference_as_percent_of_the_mean_size": 22.1, "mean_absolute_difference_in_changes_between_members_as_percent_of_their_mean_size": 8.9}}}]}